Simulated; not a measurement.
{"formula": "BaCo2SbF8", "space_group": "P-1", "property": "band gap", "method": {"name": "HSE06, without phonons or spin–orbit coupling", "program": "dft", "known_error": "In our tests HSE06 and r²SCAN disagreed on which magnets are half-metals, as on Co₂MnSi and Co₂FeSi, and we have no test of one spin's gap against measurement."}, "notes": ["HSE06 exaggerates a metal's splitting of the spins, and can make a half-metal of one that really has no such gap, or no moments.", "The calculation keeps the crystal's symmetry, so it could miss a gap that needs orbitals or charges to order, or atoms to pair.", "The remaining notes are on the crystal's structure and ground state.", "r²SCAN+U can choose the wrong magnetic order, or give one to a crystal that really has none."], "caution": "The crystal's structure or ground state is in some doubt; see the notes after the results.", "values": {"band_gap_eV": 0.0, "gap_of_one_spin_eV": 4.65, "sizes_of_the_largest_moments_within_atomic_spheres_μB": {"Co": 2.35}}, "structure": {"cell": {"a": 4.308, "b": 5.279, "c": 8.239, "alpha": 95.67, "beta": 91.18, "gamma": 94.92}, "sites": [["Ba", "1a", 0, 0, 0], ["Co", "2i", 0.4818, 0.534, 0.7033], ["Sb", "1b", 0, 0, 0.5], ["F", "2i", 0.0897, 0.2598, 0.3078], ["F", "2i", 0.134, 0.25, 0.7296], ["F", "2i", 0.4064, 0.7393, 0.4912], ["F", "2i", 0.4575, 0.736, 0.92]], "relaxed_in": "r²SCAN+U (U = 2.3 eV on Co)", "starting_structure": "a calculated one from the Alexandria database"}, "ground_state": {"method": "r²SCAN+U", "program": "dft", "energy_above_hull_meV_per_atom": 307, "band_gap_eV": 0.0, "band_gap_with_spin_orbit_eV": 0.0, "magnetic_order": "ferromagnetic", "kind_of_order_is_decided_in_this_method": false}, "notes_on_the_results": {"notes": ["It is a half-metal in HSE06: the majority spin has a gap of 4.65 eV, with the Fermi level about 4.2 eV above the gap's lower edge.", "In r²SCAN+U it is a half-metal too.", "The remaining notes are on the crystal's structure and ground state.", "Started from a learned potential's guess instead, DFT relaxes the crystal into another form, with space group P-1 and 16.24 Å³ per atom, which is 61 meV per atom lower, and which the energy above the hull doesn't count.", "The magnetic order is undecided, since the lowest states are too close to rank with confidence.", "The ground state's Fermi level lies about 0.1 eV above a gap of about 2.0 eV, with 1 electron between them for every 12 atoms.", "The crystal comes out as a metal with its U, which suits insulators: a U favours moments, and an order of charges or orbitals that would open a gap can be missed."]}, "run_times": {"this_property": ["HSE06 single point with band energies, 2 runs (12 atoms, 80 k-points, bands at 8 k-points, spin-polarised): 15 to 17 min each on 16 vCPUs (AMD EPYC).", "PBEsol+U single point, 2 runs (12 atoms, 18 k-points, spin-polarised): 8 to 10 s each on 4 vCPUs (AMD EPYC).", "PBEsol+U search for the lowest filling of the orbitals (12 atoms, 18 k-points, spin-polarised, light settings): 78 s on 4 vCPUs (AMD EPYC).", "Together these used 8.6 vCPU-hours."]}}